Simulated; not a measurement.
{"formula": "Cs6Te2Se", "space_group": "Immm", "property": "effective masses", "method": {"name": "r²SCAN+rVV10 without spin–orbit coupling or phonons, as the bare bands' conductivity masses, averaged over each edge's carriers at 300 K", "program": "The DFT code and BoltzTraP2 26.3.1", "known_error": "We have no test on bands as narrow as its holes', whose masses depend strongly on the functional, and whose real carriers often hop as small polarons, while in our tests the electrons' masses of 12 semiconductors were 8% off HSE06's."}, "notes": ["A carrier's mass is the harmonic mean over directions.", "The distance to the next band is the least at one k-point, among the states within 0.1 eV of the edge.", "Spin–orbit coupling on its heavy atoms can change the masses markedly.", "Coordinates of k are in the reciprocal axes of the conventional cell.", "The remaining notes are on the crystal's structure and ground state.", "The gap in r²SCAN+rVV10 is typically 20 to 30% too narrow, by our tests.", "With spin–orbit coupling a gap in r²SCAN+rVV10 is usually too narrow, so it needn't be nearer the real one than the gap without."], "values": {"electron_mass_mₑ": 0.34, "electron_density_of_states_mass_mₑ": 0.33, "effective_density_of_conduction_states_at_300_K_per_cm3": 4.8e+18, "conduction_bottom_at": "Γ", "distance_to_the_next_conduction_band_eV": 0.56, "hole_mass_mₑ": 3.2, "hole_masses_by_direction_mₑ": {"along b": 2.5, "along a": 3.5, "along c": 3.9}, "hole_density_of_states_mass_mₑ": 9.6, "effective_density_of_valence_states_at_300_K_per_cm3": 7.5e+20, "valence_top_at": "zone-boundary point k = (0, 0, 1)", "distance_to_the_next_valence_band_eV": 0.0}, "structure": {"cell": {"a": 6.133, "b": 8.719, "c": 18.391}, "sites": [["Cs", "4g", 0, 0.2657, 0], ["Cs", "8l", 0, 0.2417, 0.3389], ["Te", "4i", 0, 0, 0.1648], ["Se", "2c", 0.5, 0.5, 0]], "relaxed_in": "r²SCAN+rVV10", "starting_structure": "a calculated one from the Alexandria database"}, "ground_state": {"method": "r²SCAN+rVV10", "program": "dft", "energy_above_hull_meV_per_atom": 23, "magnetic_order": "none"}, "notes_on_the_results": {"notes": ["Two bands meet at the valence top, to within 5 meV."]}, "run_times": {"this_property": ["r²SCAN+rVV10 single point with band energies, 2 runs (9 atoms, 24 k-points): 25 s (bands at 29 k-points) and 28 s (bands at 26 k-points) on 4 vCPUs (Intel Xeon).", "r²SCAN+rVV10 single point with band energies, 4 runs (9 atoms, 24 k-points): from 11 s (bands at 167 k-points) to 38 s (bands at 320 k-points) on 16 vCPUs, summing to 1.7 min.", "BoltzTraP2, band interpolation and Boltzmann transport (9 atoms, 10 bands, 448 irreducible k-points): 11 s on 4 vCPUs (AMD EPYC).", "Together these used 31 vCPU-minutes."]}}